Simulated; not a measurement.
{"formula": "Sn3N4", "space_group": "Fd-3m", "property": "the elastic constants, and the bulk, shear and Young's moduli", "method": {"name": "small strains, starting from the crystal as relaxed in r²SCAN", "program": "VASP 6.6.1", "run_in": "r²SCAN", "as_run": ["VASP strained the relaxed crystal, in r²SCAN."], "in_general": "The cell is strained slightly along each independent direction, its atoms are relaxed, and the elastic constants are read from the stresses, in the ground state's own method and magnetic order. The moduli are Hill's means for a dense polycrystal at 0 K. They say how a perfect crystal gives at first, and nothing of when it yields or breaks. Our DFT code, VASP or ABINIT gives the forces and stresses, and our own scripts fit the constants to them. Outside our DFT code they also relax the atoms, and they correct VASP's stress for its cutoff."}, "notes": ["VASP strained the relaxed crystal, in r²SCAN."], "structure": {"origin_choice": 2, "cell": {"a": 9.042}, "sites": [["Sn", "8a", 0.125, 0.125, 0.125], ["Sn", "16d", 0.5, 0.5, 0.5], ["N", "32e", 0.259, 0.259, 0.259]], "relaxed_in": "r²SCAN", "starting_structure": "a calculated one from the Materials Project"}, "values": {"bulk_modulus_in_GPa": 185, "shear_modulus_in_GPa": 107, "Young's_modulus_in_GPa": 269}, "notes_on_the_results": {"notes": ["Elastic constants in GPa (atoms relaxed under strains of about 1%): C₁₁ = 280, C₁₂ = 137, C₄₄ = 141.", "A polycrystal, by Hill's mean: bulk modulus 185 GPa, shear modulus 107 GPa, Young's modulus 269 GPa, Poisson's ratio 0.26."]}, "run_times": {"this_calculation": ["The learned potential PET-OMat, finite-difference Hessian to precondition DFT's relaxation, 2 runs (14 atoms): 9 s each on 4 vCPUs (Intel Xeon).", "VASP, r²SCAN relaxation in a fixed cell for the elastic constants, 2 runs (14 atoms, 7×7×7 k-mesh): 10 min (2 steps) and 18 min (3 steps) on 16 vCPUs (AMD EPYC).", "Together these used 7.5 vCPU-hours."]}}